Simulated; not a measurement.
{"formula": "RbKTl2Te2", "space_group": "P-3m1", "property": "Bader charges", "method": {"name": "r²SCAN+rVV10, with Bader's analysis of the density", "program": "our DFT code", "known_error": "In our tests on over 100 crystals, our DFT code's and VASP's mean charges of an element differed by 0.01 e in the median, and by about 0.3 e at most, in perchlorates, where our DFT code's match a calculation with all the electrons."}, "notes": ["A Bader charge is not an oxidation state: in a salt it's usually smaller, and in an alloy it also counts how the atoms share the space.", "Our own script averages the atoms' charges, and gives any maximum of the density on a bond between two like atoms of a non-metal or metalloid to those atoms.", "The values leave out spin–orbit coupling.", "The remaining notes are on the crystal's structure and ground state.", "The gap in r²SCAN+rVV10 is typically 20 to 30% too narrow, by our tests.", "With spin–orbit coupling a gap in r²SCAN+rVV10 is usually too narrow, so it needn't be nearer the real one than the gap without."], "structure": {"cell": {"a": 5.748, "c": 7.512}, "sites": [["Rb", "1a", 0, 0, 0], ["K", "1b", 0, 0, 0.5], ["Tl", "2d", "1/3", "2/3", 0.277], ["Te", "2d", "1/3", "2/3", 0.7329]], "relaxed_in": "r²SCAN+rVV10", "starting_structure": "a calculated one from the Alexandria database"}, "values": {"mean_charges_e": {"Rb": 0.77, "K": 0.78, "Tl": 0.27, "Te": -1.05}, "mean_basin_volumes_Å3": {"Rb": 28.8, "K": 21.7, "Tl": 33.7, "Te": 48.5}}, "ground_state": {"method": "r²SCAN+rVV10", "program": "our DFT code", "energy_above_hull_meV_per_atom": 23, "magnetic_order": "none"}, "run_times": {"this_property": ["Our DFT code, r²SCAN+rVV10 single point with Bader charges (6 atoms, 240 k-points): 9 s on 4 vCPUs (AMD EPYC)."]}}